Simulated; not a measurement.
{"formula": "Fe2IrGe", "space_group": "F-43m", "property": "plasma frequency and Fermi velocity", "method": {"name": "r²SCAN", "program": "The DFT code and BoltzTraP2 26.3.1", "known_error": "In our tests on 28 metals, its plasma frequencies missed the measured ones by 13% in the median and were mostly too high, most of all in the magnets Fe and FeSn, at 1.7 and 2.6 times the measured."}, "notes": ["BoltzTraP2 interpolated the bands from 145 irreducible k-points. The sums over the Fermi surface are at 300 K, without spin–orbit coupling. The plasma frequency is Drude's, unscreened. All electrons are taken to have one mean free path λ, which isn't calculated. Correlations that make electrons heavier are left out.", "These are the figures of the magnetic order that is given, and can change much with that order.", "The remaining notes are on the crystal's structure and ground state.", "r²SCAN puts the magnetic metals Cr, Fe and Co too low in energy beside many of their compounds, so one that has been made can seem unstable, most of all where that element is among its competing phases.", "r²SCAN can give a metal moments that are too large, or that the real one lacks, and can choose the wrong order."], "values": {"plasma_frequency_eV": 5.56, "rms_fermi_velocity_1e5_m_per_s": 5.27, "resistivity_times_mean_free_path_1e-16_ohm_m2": 10.4, "spin_polarisation_of_current_percent": 74}, "structure": {"cell": {"a": 5.914}, "sites": [["Fe", "4a", 0, 0, 0], ["Fe", "4c", 0.25, 0.25, 0.25], ["Ir", "4b", 0.5, 0.5, 0.5], ["Ge", "4d", 0.75, 0.75, 0.75]], "relaxed_in": "r²SCAN", "starting_structure": "a calculated one from the Open Quantum Materials Database"}, "ground_state": {"method": "r²SCAN", "program": "dft", "energy_above_hull_meV_per_atom": 63, "magnetic_order": "ferromagnetic"}, "notes_on_the_results": {"notes": ["The mean plasma frequency is 5.18 eV for the majority spin and 2.02 eV for the minority spin, which add in squares. In these sums the two spins have 0.21 and 0.34 states per eV and atom, with root-mean-square velocities of 7.89 and 2.44 × 10⁵ m/s. With one relaxation time, the current's spin polarisation is 74%, in favour of the majority spin."]}, "run_times": {"this_property": ["r²SCAN single point with band energies, 3 runs (4 atoms, 16×16×16 k-mesh, spin-polarised): from 17 s (bands at 56 k-points) to 46 s (bands at 320 k-points) on 4 vCPUs (AMD EPYC), summing to 80 s.", "BoltzTraP2, band interpolation and Boltzmann transport, 2 runs (4 atoms, 6 bands): 18 s (56 irreducible k-points) and 19 s (145 irreducible k-points) on 4 vCPUs (AMD EPYC).", "Together these used 7.8 vCPU-minutes."]}}